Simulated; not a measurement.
{"formula": "CuVS2", "space_group": "R3m", "property": "Bader charges", "method": {"name": "r²SCAN, with Bader's analysis of the density", "program": "our DFT code", "known_error": "In our tests on over 100 crystals, our DFT code's and VASP's mean charges of an element differed by 0.01 e in the median, and by about 0.3 e at most, in perchlorates, where our DFT code's match a calculation with all the electrons."}, "notes": ["Sites are numbered by element in the order of the structure's list, and are given only where an element's atoms differ by 0.05 e or more.", "A Bader charge is not an oxidation state: in a salt it's usually smaller, and in an alloy it also counts how the atoms share the space.", "Our own script averages the atoms' charges, and gives any maximum of the density on a bond between two like atoms of a non-metal or metalloid to those atoms.", "The remaining notes are on the crystal's structure and ground state.", "r²SCAN can choose the wrong magnetic order, or give one to a crystal that really has none."], "caution": "The crystal's structure or ground state is in some doubt; see the notes after the results.", "structure": {"cell": {"a": 3.32, "c": 19.346}, "sites": [["Cu", "3a", 0, 0, 0], ["V", "3a", 0, 0, 0.1469], ["S", "3a", 0, 0, 0.7358], ["S", "3a", 0, 0, 0.887]], "relaxed_in": "r²SCAN", "starting_structure": "a calculated one from the Alexandria database"}, "values": {"mean_charges_e": {"Cu": 0.55, "V": 1.41, "S": -0.98}, "charges_of_unlike_sites_e": {"S1": -1.04, "S2": -0.92}, "mean_basin_volumes_Å3": {"Cu": 12.9, "V": 9.8, "S": 19.4}}, "ground_state": {"method": "r²SCAN", "program": "our DFT code", "energy_above_hull_meV_per_atom": 104, "magnetic_order": "antiferromagnetic"}, "notes_on_the_results": {"notes": ["The remaining notes are on the crystal's structure and ground state.", "A non-collinear magnetic order, of which none was calculated, is likely to be lower.", "Without a U, the gap in r²SCAN of a compound with moments on an open d shell can be several times too narrow."]}, "run_times": {"this_property": ["Our DFT code, r²SCAN single point with Bader charges (16 atoms, 200 k-points, spin-polarised): 49 s on 16 vCPUs (AMD EPYC)."]}}